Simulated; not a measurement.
{"material": "amorphous SiO₂/largely crystalline HfO₂ with an oxide layer of 50% Ca and 50% Mg, at 10.9×10¹⁴ cations/cm²", "family": "thinner and thicker dipole layers between amorphous silica and largely crystalline hafnia", "design": {"dopant": "Ca", "codopant": "Mg", "share": 50, "cations": 12}, "added_cations_1e14_per_cm2": {"Ca": 5.44, "Mg": 5.44}, "method": "Learned potentials made this structure. NEP89 quenched the two films, and PET-MAD relaxed them, and then, with every mass set to 25 u, melted the middle of the stack at 5000 K, held it at 3200 K for 4.5 ps, cooled it to 1400 K in 9 ps and then to 100 K, and relaxed it. r²SCAN at 500 eV (PAW, Γ point, dipole correction) then relaxed it for up to 12 steps, towards 0.12 eV/Å. Atoms tagged 0 stayed where the potentials put them, and those tagged 2 moved as one body. The undoped stacks' and crystalline oxides' values were calculated beforehand in the DFT code, with the same PAW files. A threshold shift is the vacuum step of a blank, which is the same stack with a layer of HfO₂, less this stack's. The blank's layer has as many cations as this one. What HSE06 adds to the blank is taken from a blank with eight. No cell was tested for whether bonds still join the silica to the hafnia.", "check_against_measurements": "At this dose the method failed its check. With La, Al and Y, mean shifts from the blank were 0.37 V off, where predicting no shift gives 0.29, though the three came out in the measured order. From the stack with no layer, which wasn't the check's zero, they were 0.20 V off. The measured values were interpolated or scaled from other doses, and the other elements and quantities are unchecked at this one. No measured shift was compared for Ca. Measured with Mg alone, in other stacks: −0.2 V (Ritzenthaler et al., ICICDT 2015) and −0.5 V (Sato et al., VLSI Symposium 2008), both at unknown doses.", "limits": "There is no silicon channel, gate metal or fixed charge, and the layer was put at the interface by hand. The potentials have no explicit long-range electrostatics. PET-MAD's energies favour large dipoles more than r²SCAN's do, so it probably exaggerates differences between layers. The slab's free faces can set its gap. The melt's height is fixed by an assumed volume for each oxide, which the added thickness mostly repeats.", "note": "This is one small glass. Its step scatters from glass to glass by 0.6 to 1.2 V, depending on the layer, so only the mean of many is a prediction. A state's shares are as the DFT code divides it among the atoms, and another division would give other shares.", "zero_of_the_shifts": "The blank only adds HfO₂ to HfO₂, which should shift nothing, yet its vacuum step lies 0.41 ± 0.05 V from that of the stack with no layer, for an unknown cause. So the zero of these shifts is unsure by about that much, and those from the blank were mostly more negative than the measured ones.", "threshold_shift_of_all_cells_V": {"mean": -1.0, "standard_error": 0.08, "cells": 127, "mean_from_the_stack_with_no_layer": -0.579}, "r2SCAN": {"vacuum_step_hafnia_less_silica_eV": 0.678, "slab_gap_eV": 3.547, "highest_filled_state_shares": {"O": 0.94, "Si": 0.03, "Hf": 0.01, "Mg": 0.0, "Ca": 0.02}, "lowest_empty_state_shares": {"O": 0.7, "Si": 0.24, "Hf": 0.01, "Mg": 0.01, "Ca": 0.05}, "threshold_shift_V": -2.405, "largest_force_left_eV_per_angstrom": 0.587, "dopants": {"Ca": {"effective_coordination_number": 4.54, "oxygen_bond_angstrom": 2.319, "share_of_its_oxygens_on_Si": 0.44, "share_of_its_oxygens_on_Hf": 0.59}, "Mg": {"effective_coordination_number": 4.4, "oxygen_bond_angstrom": 2.024, "share_of_its_oxygens_on_Si": 0.43, "share_of_its_oxygens_on_Hf": 0.7}}, "Si_O_Si_bridges": 40, "oxygens_on_one_Si": 16, "O_O_bonds": 0}, "structure_from_the_learned_potentials": {"cell_angstrom": [10.5, 10.5, 29.0], "elements": "O O O Si O Si Si Si Si O O O Si O O Si O O Si O Si O O Si O Si O Si O Si O O O O O Si O O Si O Si O O O O O O Si O O O O O O O Si O Si Si Si Si O Si O O O O O Si O O O O Hf O Hf Hf O O O O O O O O O Hf Hf O O O Hf O Hf O O O O Hf O Hf O O O Hf O Hf Hf O O O O Hf Hf Hf O Hf Hf O Hf O O O Hf Hf Hf O O O Hf O Hf O O O O O O O O Hf O O O Mg O Mg O Ca Ca O O Ca Mg O Ca O Mg O O O O O Ca O Ca Mg Mg", "tags": "101001111001011111000011000010001111110101010010000100011110101101010100221221221222211121211122222122112111212212211112111122121221112121111222111111111111111111111111", "positions_angstrom": [[4.231, 3.082, 11.606], [8.64, 5.703, 7.534], [1.923, 9.71, 9.11], [5.654, 4.928, 6.724], [6.681, 10.021, 8.833], [5.361, 0.361, 8.724], [4.775, 2.923, 16.822], [2.789, 3.774, 11.894], [1.322, 4.636, 9.226], [6.353, 4.644, 8.17], [8.553, 8.902, 7.416], [9.0, 2.083, 10.976], [1.719, 0.686, 8.515], [6.214, 0.898, 13.749], [7.711, 7.917, 12.9], [9.318, 0.494, 10.944], [5.004, 1.136, 10.053], [1.615, 2.626, 12.196], [2.967, 1.622, 5.946], [2.766, 3.223, 5.635], [8.082, 9.222, 8.913], [2.188, 3.916, 8.004], [7.82, 8.197, 10.179], [9.393, 3.671, 10.751], [8.873, 7.211, 5.387], [7.969, 4.474, 8.381], [9.904, 9.843, 5.375], [2.728, 4.519, 6.588], [9.122, 6.521, 14.389], [0.227, 0.651, 5.916], [0.451, 7.987, 6.756], [4.494, 1.259, 5.452], [9.761, 4.503, 12.005], [9.215, 10.272, 9.498], [8.1, 4.334, 9.954], [3.212, 8.767, 8.916], [1.729, 1.602, 9.846], [5.693, 9.127, 11.665], [8.563, 2.838, 5.993], [4.057, 6.406, 17.632], [8.208, 5.837, 5.963], [6.556, 5.681, 14.18], [2.876, 1.287, 7.54], [2.961, 4.58, 13.242], [8.455, 3.114, 7.607], [5.592, 3.574, 5.859], [2.393, 4.594, 10.471], [9.53, 8.482, 6.202], [0.432, 0.506, 7.531], [6.58, 5.996, 5.916], [1.726, 0.815, 5.254], [3.654, 8.179, 10.318], [4.114, 5.325, 6.85], [0.811, 6.047, 8.542], [7.326, 1.817, 5.578], [7.294, 8.823, 11.638], [3.536, 8.933, 15.645], [1.723, 1.134, 11.461], [4.45, 7.961, 11.72], [1.43, 6.865, 7.29], [3.101, 7.85, 14.508], [1.761, 5.754, 6.139], [7.555, 6.938, 14.255], [0.033, 3.762, 9.569], [8.563, 4.352, 5.307], [3.502, 8.352, 12.983], [5.712, 1.647, 7.691], [4.332, 9.708, 8.205], [5.797, 2.002, 6.12], [8.151, 10.24, 11.833], [2.737, 7.598, 7.921], [9.898, 2.016, 5.612], [8.018, 3.05, 21.933], [9.492, 10.049, 23.318], [8.253, 1.048, 16.314], [9.493, 3.049, 23.318], [1.654, 8.299, 22.214], [6.542, 8.294, 20.083], [0.288, 4.797, 23.685], [2.767, 6.549, 21.93], [6.868, 7.761, 15.526], [5.488, 6.551, 21.736], [8.346, 1.3, 23.746], [3.095, 4.799, 23.744], [8.016, 6.552, 21.934], [4.091, 1.196, 19.441], [5.086, 3.109, 19.674], [0.273, 6.458, 19.61], [0.287, 8.3, 23.688], [4.064, 8.44, 19.326], [5.487, 10.049, 21.737], [5.256, 10.026, 19.634], [4.182, 4.928, 19.846], [8.126, 5.139, 18.556], [0.241, 3.048, 21.73], [5.536, 1.298, 23.693], [2.77, 3.049, 21.929], [8.347, 8.301, 23.746], [4.241, 3.048, 23.32], [6.61, 1.324, 20.097], [6.905, 1.3, 22.222], [3.094, 1.3, 23.743], [5.147, 4.211, 15.928], [1.249, 6.333, 17.851], [6.906, 4.8, 22.22], [4.087, 6.569, 14.756], [5.172, 6.688, 19.504], [0.208, 10.252, 19.597], [0.238, 10.048, 21.731], [6.681, 4.598, 19.991], [0.239, 6.55, 21.731], [8.348, 4.802, 23.745], [5.431, 6.165, 16.17], [6.903, 8.3, 22.223], [1.657, 4.797, 22.214], [9.326, 1.307, 19.894], [9.957, 3.287, 16.375], [8.089, 1.26, 14.322], [10.136, 8.454, 16.171], [4.238, 10.048, 23.321], [1.062, 8.365, 19.979], [0.592, 4.47, 15.244], [1.453, 4.752, 20.096], [10.175, 10.398, 16.36], [1.655, 1.299, 22.214], [9.492, 6.55, 23.317], [9.028, 6.962, 18.854], [5.536, 4.798, 23.69], [1.38, 1.368, 20.084], [4.239, 6.548, 23.32], [5.491, 3.048, 21.736], [7.789, 1.228, 18.44], [6.548, 6.382, 17.946], [1.28, 10.4, 17.841], [3.094, 8.299, 23.742], [3.632, 3.3, 17.953], [0.287, 1.3, 23.685], [6.061, 2.632, 17.829], [8.776, 3.078, 14.561], [8.736, 3.06, 18.195], [10.419, 3.056, 19.68], [2.766, 10.049, 21.93], [8.015, 10.05, 21.933], [5.535, 8.299, 23.695], [4.868, 1.011, 12.065], [0.895, 3.08, 17.939], [2.401, 1.631, 18.328], [9.161, 10.095, 18.192], [5.249, 10.339, 15.644], [10.273, 8.401, 13.735], [6.315, 10.206, 17.907], [9.49, 10.38, 14.328], [2.478, 8.264, 17.648], [2.666, 4.976, 18.452], [0.298, 0.287, 11.616], [4.542, 3.252, 9.483], [5.041, 6.506, 11.774], [4.786, 5.39, 13.296], [2.992, 0.438, 12.058], [4.105, 1.753, 15.955], [9.47, 4.8, 19.993], [1.559, 7.44, 14.631], [9.092, 5.151, 16.794], [7.837, 8.33, 17.62], [0.558, 1.644, 15.726], [2.197, 2.908, 14.735], [0.154, 6.419, 16.062], [9.637, 4.7, 13.851]]}, "structure_after_r2SCAN": {"cell_angstrom": [10.5, 10.5, 29.0], "elements": "O O O Si O Si Si Si Si O O O Si O O Si O O Si O Si O O Si O Si O Si O Si O O O O O Si O O Si O Si O O O O O O Si O O O O O O O Si O Si Si Si Si O Si O O O O O Si O O O O Hf O Hf Hf O O O O O O O O O Hf Hf O O O Hf O Hf O O O O Hf O Hf O O O Hf O Hf Hf O O O O Hf Hf Hf O Hf Hf O Hf O O O Hf Hf Hf O O O Hf O Hf O O O O O O O O Hf O O O Mg O Mg O Ca Ca O O Ca Mg O Ca O Mg O O O O O Ca O Ca Mg Mg", "tags": "101001111001011111000011000010001111110101010010000100011110101101010100221221221222211121211122222122112111212212211112111122121221112121111222111111111111111111111111", "positions_angstrom": [[4.1, 3.087, 11.632], [8.64, 5.703, 7.534], [1.905, 9.712, 9.098], [5.654, 4.928, 6.724], [6.681, 10.021, 8.833], [5.364, 0.38, 8.747], [4.322, 2.978, 16.679], [2.644, 3.759, 11.911], [1.291, 4.629, 9.216], [6.353, 4.644, 8.17], [8.553, 8.902, 7.416], [8.954, 2.115, 10.954], [1.719, 0.686, 8.515], [5.912, 0.908, 13.654], [7.516, 7.926, 12.873], [9.241, 0.526, 10.928], [5.002, 1.199, 10.05], [1.469, 2.608, 12.16], [2.967, 1.622, 5.946], [2.766, 3.223, 5.635], [8.082, 9.222, 8.913], [2.188, 3.916, 8.004], [7.887, 8.178, 10.162], [9.368, 3.701, 10.747], [8.873, 7.211, 5.387], [7.969, 4.474, 8.381], [9.904, 9.843, 5.375], [2.728, 4.519, 6.588], [8.836, 6.596, 14.46], [0.227, 0.651, 5.916], [0.451, 7.987, 6.756], [4.494, 1.259, 5.452], [9.732, 4.574, 11.974], [9.181, 10.314, 9.479], [8.063, 4.34, 9.952], [3.191, 8.771, 8.919], [1.628, 1.604, 9.828], [5.687, 9.09, 11.395], [8.563, 2.838, 5.993], [3.574, 6.458, 17.502], [8.208, 5.837, 5.963], [6.312, 5.713, 14.157], [2.876, 1.287, 7.54], [2.761, 4.548, 13.266], [8.455, 3.114, 7.607], [5.592, 3.574, 5.859], [2.329, 4.579, 10.471], [9.53, 8.482, 6.202], [0.432, 0.506, 7.531], [6.58, 5.996, 5.916], [1.726, 0.815, 5.254], [3.565, 8.151, 10.314], [4.114, 5.325, 6.85], [0.811, 6.047, 8.542], [7.326, 1.817, 5.578], [7.256, 8.82, 11.568], [3.089, 9.003, 15.493], [1.6, 1.123, 11.437], [4.467, 7.968, 11.645], [1.43, 6.865, 7.29], [2.906, 7.993, 14.222], [1.761, 5.754, 6.139], [7.262, 6.999, 14.273], [-0.018, 3.778, 9.537], [8.563, 4.352, 5.307], [3.775, 8.577, 12.966], [5.712, 1.647, 7.691], [4.327, 9.72, 8.242], [5.797, 2.002, 6.12], [8.072, 10.254, 11.794], [2.737, 7.598, 7.921], [9.898, 2.016, 5.612], [7.469, 3.09, 21.811], [8.943, 10.089, 23.196], [7.892, 1.367, 16.236], [8.945, 3.089, 23.196], [1.106, 8.339, 22.093], [6.031, 8.355, 19.93], [-0.261, 4.837, 23.564], [2.219, 6.589, 21.808], [6.532, 7.822, 15.507], [4.94, 6.591, 21.614], [7.798, 1.34, 23.624], [2.547, 4.839, 23.622], [7.467, 6.592, 21.812], [3.568, 1.272, 19.345], [4.574, 3.166, 19.568], [-0.233, 6.479, 19.491], [-0.262, 8.34, 23.567], [3.537, 8.505, 19.192], [4.939, 10.089, 21.615], [4.707, 10.109, 19.517], [3.645, 4.967, 19.714], [7.601, 5.144, 18.446], [-0.308, 3.088, 21.608], [4.987, 1.339, 23.571], [2.221, 3.089, 21.808], [7.798, 8.341, 23.625], [3.693, 3.088, 23.198], [6.095, 1.359, 19.973], [6.356, 1.34, 22.1], [2.546, 1.34, 23.621], [4.716, 4.28, 15.816], [0.768, 6.305, 17.76], [6.358, 4.84, 22.098], [3.788, 6.664, 14.637], [4.62, 6.744, 19.398], [-0.278, 10.277, 19.485], [-0.31, 10.088, 21.609], [6.154, 4.624, 19.884], [-0.31, 6.59, 21.609], [7.799, 4.842, 23.624], [5.01, 6.215, 16.1], [6.354, 8.341, 22.101], [1.108, 4.838, 22.093], [8.805, 1.279, 19.752], [9.405, 3.207, 16.29], [7.752, 1.274, 14.24], [10.33, 8.466, 16.013], [3.69, 10.089, 23.199], [0.526, 8.385, 19.86], [0.134, 4.482, 15.264], [0.924, 4.754, 19.96], [9.865, 10.355, 16.276], [1.107, 1.34, 22.092], [8.943, 6.59, 23.196], [8.61, 6.955, 18.53], [4.987, 4.839, 23.568], [0.844, 1.417, 19.988], [3.69, 6.588, 23.198], [4.942, 3.088, 21.614], [7.293, 1.265, 18.318], [6.039, 6.428, 17.906], [0.876, 10.45, 17.796], [2.545, 8.339, 23.62], [3.116, 3.328, 17.758], [-0.262, 1.34, 23.564], [5.567, 2.692, 17.73], [8.493, 3.056, 14.245], [8.214, 3.106, 18.186], [9.873, 3.081, 19.583], [2.218, 10.09, 21.809], [7.467, 10.09, 21.812], [4.986, 8.339, 23.574], [4.688, 1.067, 12.041], [0.326, 3.013, 17.822], [1.89, 1.676, 18.264], [8.705, 10.074, 17.985], [4.804, 10.366, 15.465], [10.014, 8.418, 13.653], [5.806, 10.292, 17.78], [8.932, 10.223, 14.426], [1.958, 8.28, 17.422], [2.174, 5.01, 18.317], [0.187, 0.285, 11.639], [4.543, 3.342, 9.558], [4.916, 6.458, 11.723], [4.564, 5.385, 13.27], [2.877, 0.408, 11.961], [3.731, 1.814, 15.756], [8.943, 4.872, 19.882], [1.45, 7.606, 13.809], [8.455, 5.032, 16.621], [7.183, 8.412, 17.746], [0.129, 1.599, 15.573], [1.75, 2.986, 14.74], [-0.493, 6.335, 16.16], [9.326, 4.759, 13.792]]}, "run_times": ["melt and quench of 2 cells with the learned potential PET-MAD, 64 runs (168 atoms): 3,122 to 6,261 s each on 4 vCPUs (AMD EPYC, Intel Xeon).", "r²SCAN relaxation, 127 runs (168 atoms): 114 to 1,164 s each on 16 vCPUs (AMD EPYC, Intel Xeon).", "HSE06 single point, 4 runs (168 atoms): 612 to 856 s each on 16 vCPUs (AMD EPYC, Intel Xeon)."]}